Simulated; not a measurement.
{"formula": "Y4Al2O9", "space_group": "P2_1/c", "property": "point defect", "of": {"defect": "O vacancy", "site": ["O", "4e", 0.0777, 0.506, 0.3932]}, "method": {"name": "DD-RSH-CAM supercell at one k-point, with the atoms held where r²SCAN left them after a search in PBEsol, and corrected for its size", "program": "VASP 6.6.1, with our DFT code for the band gap and the permittivities, and pydefect 0.10.1 for the correction", "known_error": "Seven anion vacancies' levels were 0.2 eV from measured ones on average."}, "notes": ["In our tests on nine oxides of Zn, Cd or main-group metals, DD-RSH-CAM's gap was always wider than the measured one, by 0.7 eV on average. So this gap may be too wide, and levels may lie nearer one edge or both than is given.", "The remaining notes are on the crystal's structure and ground state.", "The gap in r²SCAN is typically 20 to 30% too narrow, by our tests."], "caution": "Some of these results are doubtful; see the notes after them.", "values": {"host_band_gap_eV": 7.7, "stable_charges": [2, 1, 0], "further_charges_may_be_stable": true, "transition_levels": [{"charges": "+2/+1", "above_valence_band_eV": 4.71, "below_conduction_band_eV": 2.99}, {"charges": "+1/0", "above_valence_band_eV": 5.72, "below_conduction_band_eV": 1.98}]}, "structure": {"cell": {"a": 7.373, "b": 10.47, "c": 11.136, "beta": 108.53}, "sites": [["Y", "4e", 0.0232, 0.0956, 0.3064], ["Y", "4e", 0.1624, 0.621, 0.5845], ["Y", "4e", 0.3394, 0.1272, 0.9382], ["Y", "4e", 0.476, 0.6098, 0.2146], ["Al", "4e", 0.217, 0.1798, 0.6277], ["Al", "4e", 0.3459, 0.6777, 0.886], ["O", "4e", 0.0738, 0.2349, 0.4807], ["O", "4e", 0.0777, 0.506, 0.3932], ["O", "4e", 0.2115, 0.0171, 0.653], ["O", "4e", 0.2107, 0.7366, 0.2526], ["O", "4e", 0.2309, 0.2387, 0.2687], ["O", "4e", 0.304, 0.5185, 0.8389], ["O", "4e", 0.3628, 0.731, 0.0378], ["O", "4e", 0.4334, 0.2391, 0.6163], ["O", "4e", 0.436, 0.5074, 0.608]], "relaxed_in": "r²SCAN", "starting_structure": "a measured one from the Crystallography Open Database"}, "ground_state": {"method": "r²SCAN", "program": "our DFT code", "energy_above_hull_meV_per_atom": 20, "magnetic_order": "none"}, "notes_on_the_results": {"notes": ["Charges from +2 to 0 were calculated, in a supercell of 120 atoms whose images lie 11.2 Å apart. There, at one mean-value k-point, away from Γ, VASP relaxed eight defect structures with PBEsol, and then, with r²SCAN, the best at each charge that the defect held. A relaxation stops, often at its first step in the second functional, once it is predicted to gain under 4 meV more in the first or 8 meV in the second, and that gain is counted. One that runs out of steps may have up to 50 meV left. The size correction (after Kumagai and Oba) uses a static permittivity of 11.9 to 15.7 by axis. Of three sites it is on the one that is lowest at a charge of +2, by 0.56 and 0.57 eV in PBEsol. Its other charges were started only there, and on another site its levels may differ. Of the nine sites that O has, only three were calculated.", "VASP then ran DD-RSH-CAM on three of the defect's structures and on the perfect cell, with the atoms held. Those are the states that were stable in r²SCAN or might become so, and the hybrid hasn't tested any other charge. The valence-band top is the perfect cell's highest level, moved by r²SCAN's step from its k-point to the true top, and the gap of 7.7 eV is DD-RSH-CAM's by our DFT code. DD-RSH-CAM's share of exact exchange falls from 100% at short range to 29% at long range, which is the inverse of the crystal's electronic permittivity, and is half way between at 0.3 Å.", "As the Fermi level rises through the gap, the defect's charge seems to go from +2 to +1, then 0. (+2/+1) lies 4.71 eV above the valence-band top and 2.99 eV below the conduction-band bottom. (+1/0) lies 5.72 eV above the valence-band top and 1.98 eV below the conduction-band bottom. No negative state was found to be stable in the gap.", "Counting from the valence-band top, the study from r²SCAN's energies, in HSE06's gap of 6.0 eV, has (+2/+1) at 3.53 eV; (+1/0) at 4.59 eV. That puts (+2/+1) 2.50 eV and (+1/0) 1.45 eV below HSE06's conduction-band bottom.", "At a charge of +2, its 4 nearest Y (at first 2.29 to 2.35 Å away) move about 0.3 Å outwards. At a charge of +1, with one unpaired electron and 77% of the atoms' spin on four Y, its 4 nearest Y (at first 2.29 to 2.35 Å away) move about 0.15 Å outwards. At a charge of 0, its 4 nearest Y (at first 2.29 to 2.35 Å away) move about 0.05 Å outwards.", "No run was made at a negative charge, since the search stops where PBEsol shows no level of the defect's own for more electrons, so such a state isn't ruled out.", "The study in r²SCAN has these doubts, which the hybrid hasn't tested. A separate search, for the crystal's neutral vacancies, which our DFT code relaxed from a learned potential's guesses, found this defect lower, with a formation energy at the valence-band top of 0.54 eV at a charge of 0, though perhaps on another site. So a stable charge or a level may be missing or wrong here."]}, "run_times": {"this_property": ["Our DFT code, r²SCAN DFPT permittivity and Born charges with their ground state (60 atoms, 12 k-points, further k-points of its own for the field's response): 46 s on 16 vCPUs (AMD EPYC).", "Our DFT code, RPA@r²SCAN dielectric matrix at one q-point with its ground state (60 atoms, 2 k-points, 3,400 empty bands, 100 eV screening cutoff): 6.1 min on 16 vCPUs (AMD EPYC).", "Our DFT code, DD-RSH-CAM single point (60 atoms, 6 k-points): 2.9 min on 32 vCPUs (AMD EPYC).", "Our DFT code, DD-RSH-CAM's screened stand-in single point with band energies (60 atoms, 6 k-points, bands at 1 k-point): 3.2 min on 32 vCPUs (AMD EPYC).", "Our DFT code, r²SCAN single point (60 atoms, 12 k-points): 19 s on 4 vCPUs (AMD EPYC 9R45).", "Our DFT code, HSE06 single point with band energies (60 atoms, 6 k-points, bands at 1 k-point): 3.1 min on 32 vCPUs (AMD EPYC).", "Our DFT code, r²SCAN single point with band energies (60 atoms, 24 k-points, bands at 4 k-points): 19 s on 16 vCPUs (AMD EPYC).", "Our DFT code, r²SCAN DFPT Γ-point phonons, permittivity and Born charges with their ground state (60 atoms, 12 k-points, further k-points of its own for the field's response): 4.7 min on 16 vCPUs (AMD EPYC).", "pydefect, finite-size charge corrections, 10 runs: 2 to 4 s each on 4 vCPUs, summing to 25 s.", "Its runs, timed or not, include those on the perfect crystal, and the semilocal search for the defect's structures."]}}